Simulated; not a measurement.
{"formula": "RbNa2NbO4", "space_group": "I-42m", "property": "Bader charges", "method": {"name": "r²SCAN, with Bader's analysis of the density", "program": "our DFT code", "known_error": "In our tests on over 100 crystals, our DFT code's and VASP's mean charges of an element differed by 0.01 e in the median, and by about 0.3 e at most, in perchlorates, where our DFT code's match a calculation with all the electrons."}, "notes": ["A Bader charge is not an oxidation state: in a salt it's usually smaller, and in an alloy it also counts how the atoms share the space.", "Our own script averages the atoms' charges, and gives any maximum of the density on a bond between two like atoms of a non-metal or metalloid to those atoms.", "The remaining notes are on the crystal's structure and ground state.", "In a wide-gap oxide of Ti, V, Nb, Ta, Mo or W, the gap in r²SCAN is typically 0 to 15% below the measured edge of absorption, by our tests."], "values": {"mean_charges_e": {"Rb": 0.84, "Na": 0.88, "Nb": 2.63, "O": -1.31}, "mean_basin_volumes_Å3": {"Rb": 25.1, "Na": 9.3, "Nb": 11.8, "O": 19.6}}, "structure": {"cell": {"a": 5.923, "c": 7.642}, "sites": [["Rb", "2a", 0, 0, 0], ["Na", "4d", 0, 0.5, 0.25], ["Nb", "2b", 0, 0, 0.5], ["O", "8i", 0.1814, 0.1814, 0.3603]], "relaxed_in": "r²SCAN", "starting_structure": "a calculated one from the Alexandria database"}, "ground_state": {"method": "r²SCAN", "program": "our DFT code", "energy_above_hull_meV_per_atom": 20, "magnetic_order": "none"}, "run_times": {"this_property": ["Our DFT code, r²SCAN single point with Bader charges (8 atoms, 7×7×7 k-mesh): 8 s on 4 vCPUs (Intel Xeon)."]}}